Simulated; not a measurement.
{"formula": "LaCo2Zn3", "space_group": "Pmma", "property": "magnetic ground state among collinear orders", "method": {"name": "r²SCAN", "program": "dft", "known_error": "On metals of V to Ni other than oxides and halides in our tests, it told rightly whether a magnet has a net moment or is an antiferromagnet in 82 of 96, made strong magnets' net moments 14% too large on average, and gave moments to 13 of 22 that have no magnetic order. Its competing phases and elements may have used any of our builds. Put on one zero, their energies agreed within 0.13 meV per atom in nine of ten, but about one magnetic run in fifty ended in another state."}, "notes": ["The moments are spins alone, and a site's is that within a sphere whose radius is about 0.4 of its atom's shortest bond.", "r²SCAN puts the magnetic metals Cr, Fe and Co too low in energy beside many of their compounds, so one that has been made can seem unstable, most of all where that element is among its competing phases.", "Plain r²SCAN's moments in the antiferromagnetic metals that we tested were about right where the measured ones are large, but 1 to 2 μB too high where those are about 2 μB or less. Plain r²SCAN also gives moments, small or large, to many metals that have no magnetic order."], "caution": "Some of these results are doubtful; see the notes after them.", "structure": {"cell": {"a": 8.879, "b": 4.173, "c": 5.365}, "sites": [["La", "2e", 0.25, 0, 0.2494], ["Co", "4i", 0.0997, 0, 0.7602], ["Zn", "2b", 0, 0.5, 0], ["Zn", "2d", 0, 0.5, 0.5], ["Zn", "2f", 0.25, 0.5, 0.7461]], "relaxed_in": "r²SCAN", "starting_structure": "a calculated one from the Alexandria database"}, "values": {"magnetic_order": "antiferromagnetic", "kind_of_order_is_decided_in_this_method": true, "net_moment_μB_per_formula_unit": 0.0, "site_moments_μB": {"La": [0.08, -0.08], "Co": [1.6, -1.6]}, "list_of_orders_from_another_structure_or_filling": [{"order": "spins opposed in 1/3 of the Co–Co pairs at 3.03 Å, half at 4.08 Å and all at 6.07 Å", "energy_meV_per_magnetic_atom": -85}, {"order": "the ground state's order (spins opposed in 1/3 of the Co–Co pairs at 3.03 Å, all at 4.08 Å and 2/3 at 6.07 Å)", "energy_meV_per_magnetic_atom": -80}, {"order": "spins opposed in 1/3 of the Co–Co pairs at 3.03 Å, half at 4.08 Å and 2/3 at 6.07 Å", "energy_meV_per_magnetic_atom": -75}, {"order": "spins opposed in 1/3 of the Co–Co pairs at 3.03 Å, none at 4.08 Å and all at 6.07 Å", "energy_meV_per_magnetic_atom": -73}, {"order": "spins opposed in all of the Co–Co pairs at 3.03 Å, all at 4.08 Å and all at 6.07 Å", "energy_meV_per_magnetic_atom": -21}, {"order": "parallel spins", "energy_meV_per_magnetic_atom": 0}]}, "ground_state": {"method": "r²SCAN", "program": "dft", "energy_above_hull_meV_per_atom": 134}, "notes_on_the_results": {"notes": ["By their coarse meshes of k-points, the list's energies can be several meV off.", "The crystal's relaxation began in space group P6/mmm with 6 atoms in the primitive cell, and didn't keep that symmetry.", "Spins are parallel out to 3.12 Å, and opposed in all of the Co–Co pairs at 3.31 Å and in all at 4.17 Å. The spins form (011) layers 1.7 Å apart, two up and two down. In the usual hexagonal axes of the undistorted crystal, they are (112) layers.", "This is the lowest state found from 12 collinear starts. The list's distances and energies, per Co, are from rougher runs with fewer k-points, on the structure to which parallel spins first relaxed. With the two compared states relaxed and with the full k-points, this state lies 21 meV per Co below parallel spins. The order that is lowest in the list ends 9.7 meV per Co above this one. The list leaves out further states, from −71 up.", "Parallel spins gain 102 meV per Co by a distortion that changes the crystal's symmetry, to which an opposed order led, and the comparison allows for that.", "The list is from before parallel spins gained 102 meV per Co, so its differences hold much of that gain, and aren't couplings of the spins."]}}